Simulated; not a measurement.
{"formula": "Ta2Co3Ni2", "space_group": "C2/m", "property": "magnetic moments under pressure", "method": {"name": "r²SCAN, from cells of slightly less and more volume with the shape and atoms relaxed, at 0 K", "program": "dft", "known_error": "In our tests of r²SCAN on three strongly magnetic metals, the net moment's fall with pressure was within 12% of the measured one in two of them, but three times too small in YFe₂, and in 29 crystals whose d ln m/d ln V was 1 or more, another meta-GGA found no magnetic order in half, and typically differed by a factor of two in the rest."}, "notes": ["The values leave out spin–orbit coupling.", "The remaining notes are on the crystal's structure and ground state.", "r²SCAN puts the magnetic metals Cr, Fe and Co too low in energy beside many of their compounds, so one that has been made can seem unstable, most of all where that element is among its competing phases.", "r²SCAN can give a metal moments that are too large, or that the real one lacks, and can choose the wrong order."], "values": {"log_moment_slope_with_log_volume": 3.53, "hydrostatic_bulk_modulus_GPa": 181}, "structure": {"cell": {"a": 8.221, "b": 3.582, "c": 6.001, "beta": 99.15}, "sites": [["Ta", "4i", 0.4155, 0, 0.2708], ["Co", "2a", 0, 0, 0], ["Co", "4i", 0.2959, 0, 0.8574], ["Ni", "4i", 0.1422, 0, 0.4318]], "relaxed_in": "r²SCAN", "starting_structure": "a calculated one from the Alexandria database"}, "ground_state": {"method": "r²SCAN", "program": "dft", "energy_above_hull_meV_per_atom": 75, "magnetic_order": "ferromagnetic"}, "notes_on_the_results": {"notes": ["With 2% less and more volume (steps of 0.02 in ln V), and the shape and atoms relaxed, in the same magnetic order, the pressure changes by +4.05 and −3.18 GPa, which is a bulk modulus of 181 GPa. Each 1% of volume changes a by 0.30%, b by 0.13% and c by 0.61%, and the angles too.", "The integral of the spin density's size, which is 0.67 μB per atom, changes by −6.20% when squeezed and by +7.91% when stretched, so d ln m/d ln V is 3.53. The net moment changes by −0.204 and +0.329 μB per formula unit."]}, "run_times": {"this_property": ["r²SCAN relaxation in a fixed cell, 9 runs (7 atoms, 980 k-points, spin-polarised): from 27 s (3 steps) to 91 s (4 steps) on 16 vCPUs, summing to 9.5 min."]}}